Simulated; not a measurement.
{"formula": "Cu6SnGe", "space_group": "P-6m2", "property": "Bader charges", "method": {"name": "r²SCAN, with Bader's analysis of the density", "program": "our DFT code", "known_error": "In our tests on over 100 crystals, our DFT code's and VASP's mean charges of an element differed by 0.01 e in the median, and by about 0.3 e at most, in perchlorates, where our DFT code's match a calculation with all the electrons."}, "notes": ["A Bader charge is not an oxidation state: in a salt it's usually smaller, and in an alloy it also counts how the atoms share the space.", "Our own script averages the atoms' charges, and gives any maximum of the density on a bond between two like atoms of a non-metal or metalloid to those atoms.", "Electrons between the atoms, as in an electride, count as an atom's unless the density has a maximum there.", "The values leave out spin–orbit coupling.", "The remaining notes are on the crystal's structure and ground state.", "r²SCAN puts grey tin, the reference for Sn, about 0.1 eV per atom too far below white tin, the metal (against the real difference in Mehl et al., arXiv:2010.07168). So a metal's formation energy can be about 0.1 eV too high for each Sn atom, as our fit to measured intermetallics also finds, with a wide scatter. That changes its energy above the hull only where elemental Sn is a competing phase."], "values": {"mean_charges_e": {"Cu": -0.02, "Sn": 0.22, "Ge": -0.13}, "mean_basin_volumes_Å3": {"Cu": 12.1, "Sn": 17.4, "Ge": 16.0}}, "structure": {"cell": {"a": 5.383, "c": 4.224}, "sites": [["Cu", "3j", 0.5025, 0.4975, 0], ["Cu", "3k", 0.8235, 0.1765, 0.5], ["Sn", "1a", 0, 0, 0], ["Ge", "1d", "1/3", "2/3", 0.5]], "relaxed_in": "r²SCAN", "starting_structure": "a calculated one from the Alexandria database"}, "ground_state": {"method": "r²SCAN", "program": "our DFT code", "energy_above_hull_meV_per_atom": 43, "magnetic_order": "none"}, "notes_on_the_results": {"notes": ["The remaining notes are on the crystal's structure and ground state.", "Another structure of this formula, one from the Materials Project in space group Pmm2, lies 7 meV per atom below the crystal."]}, "run_times": {"this_property": ["Our DFT code, r²SCAN single point with Bader charges (8 atoms, 972 k-points): 65 s on 4 vCPUs (Intel Xeon)."]}}